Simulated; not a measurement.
{"formula": "Li2TaNbO6", "space_group": "R3", "property": "quasiparticle band gap", "method": {"name": "G₀W₀ from r²SCAN, without phonons or spin–orbit coupling, but for the values that name the coupling", "program": "dft", "known_error": "In our tests on 47 oxides of early transition metals, G₀W₀ from r²SCAN was nearly always too wide: by 0.3 eV on average against ten band gaps, and by 1.2 against 37 edges of absorption. With Ti, V or Cr that is probably partly because our basis is incomplete."}, "notes": ["For the gap with spin–orbit coupling, each band edge is moved as the coupling moves it in r²SCAN.", "Excitons absorb light below this gap: by some tens of meV in a covalent semiconductor, by up to several tenths of an eV in an oxide, and by 1 to 4 eV where molecular ions or separate groups, such as NO₂⁻ or VO₄³⁻, hold them.", "The DFT code gives the quasiparticle levels, and our own scripts extrapolate them in plane waves and k-points and interpolate them onto a denser mesh of k-points.", "Coordinates of k are in the reciprocal axes of the conventional cell."], "caution": "Some of these results are doubtful; see the notes after them.", "values": {"band_gap_eV": 5.51, "gap_type": "indirect, but nearly direct", "valence_top_at": "near k = (0, 0, 0.5)", "conduction_bottom_at": "Γ", "least_direct_gap_eV": 5.55, "least_direct_gap_at": "Γ", "numerical_error_eV": 0.06, "quasiparticle_weight_at_valence_top": 0.75, "quasiparticle_weight_at_conduction_bottom": 0.79, "gap_between_the_same_states_in_r²SCAN_eV": 4.07, "gap_between_the_same_states_with_bare_exchange_eV": 14.6, "band_gap_with_spin_orbit_eV": 5.42, "gap_type_with_spin_orbit": "indirect", "conduction_bottom_with_spin_orbit_at": "near k = (0.14, −0.1, 0.15)", "least_direct_gap_with_spin_orbit_eV": 5.5}, "structure": {"cell": {"a": 5.136, "c": 13.84}, "sites": [["Li", "3a", 0, 0, 0], ["Li", "3a", 0, 0, 0.4965], ["Ta", "3a", 0, 0, 0.7152], ["Nb", "3a", 0, 0, 0.2159], ["O", "9b", 0.0456, 0.3437, 0.7814], ["O", "9b", 0.0466, 0.7029, 0.2817]], "relaxed_in": "r²SCAN", "starting_structure": "an ordered model of a disordered alloy, made by putting other elements into a structure from the Materials Project or the Crystallography Open Database and relaxing it with the learned potential PET-OMat"}, "ground_state": {"method": "r²SCAN", "program": "dft", "energy_above_hull_meV_per_atom": 2, "band_gap_eV": 4.07, "band_gap_with_spin_orbit_eV": 4.0, "magnetic_order": "none"}, "notes_on_the_results": {"notes": ["At their nearest, the two edges' k-points lie 0.23 Å⁻¹ apart.", "Other k-points, in another valley or along a flat band, lie so near an edge in energy that whether the gap is direct is too close to tell. Taken at face value, the conduction band is 0.01 eV higher at a point near k = (0, 0.17, 0.19) than at Γ.", "On 64 k-points, with the screening and the empty bands cut off at 100 eV, G₀W₀'s gap is an unconverged 5.30 eV. Extrapolating the mesh, from 27 and 64 points, changes that by −0.01 eV. Extrapolating the basis, by runs with harder PAW files and cutoffs of up to 400 eV on a coarser mesh, and by a remainder that is fitted to higher cutoffs in small cells, changes it by +0.21 eV. An edge lies between the mesh's points, where the correction is interpolated. The numerical error is about ±0.06 eV, mostly from the basis."]}, "run_times": {"this_property": ["G₀W₀@r²SCAN quasiparticle energies with their ground state, 5 runs (10 atoms): from 8 s (4 k-points, 273 bands, 100 eV screening cutoff) to 50 s (4×4×4 k-mesh, 273 bands, 100 eV screening cutoff) on 4 vCPUs (AMD EPYC), summing to 1.8 min.", "G₀W₀@r²SCAN quasiparticle energies with their ground state (10 atoms, 4 k-points, 1,956 bands, 400 eV screening cutoff): 20 s on 16 vCPUs (AMD EPYC).", "r²SCAN single point with band energies, 2 runs (10 atoms, 98 k-points): 6 s (bands at 13 k-points) and 6 s (bands at 4 k-points) on 4 vCPUs (AMD EPYC).", "r²SCAN+SOC single point with band energies (10 atoms, 98 k-points, with a search for the band edges over many further k-points): 9 s on 16 vCPUs (AMD EPYC).", "Together these used 16 vCPU-minutes."]}}